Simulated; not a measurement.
{"formula": "InAlSb2", "space_group": "P-4m2", "property": "phonon spectrum", "method": {"name": "harmonic phonons by finite displacements in r²SCAN+rVV10", "program": "The DFT code for the forces and phonopy 4.13 for the interpolation, with our own scripts for the force constants and sums", "known_error": "In our tests of r²SCAN on insulators without moments, the highest optical frequency at Γ, without any longitudinal shift, was typically 1.3% from the measured one (91 crystals) and the entropy at 298 K 1.2% (62), with nine in ten within about 6 and 4%, but one soft polar mode was 30% too low."}, "notes": ["The force constants are from frozen waves at 10 distinct wavevectors, on a superlattice that is at least 17 Å across.", "The LO–TO splitting is from Born charges and ε∞ found by perturbation theory with r²SCAN.", "The optical frequencies at Γ are without the shift of the longitudinal modes.", "The sums over the modes are given whether or not the crystal survives to each temperature, and leave out anharmonicity and thermal expansion.", "An instability between the calculated wavevectors could be missed, as could a weak one to a uniform strain.", "The Debye temperature is that of a Debye spectrum with the same mean frequency, and can lie far from the usual one, which rests on the sound waves.", "The dispersion's lines are in the reciprocal axes of the conventional cell, and run from Γ up to the wave that doubles the primitive cell. A point with * is interpolated, which is least sure for the lowest branches, and can make a real mode imaginary. At ζ = 0 the longitudinal modes have their shift for that direction.", "The values leave out spin–orbit coupling.", "The remaining notes are on the crystal's structure and ground state.", "Without spin–orbit coupling, a narrow gap in r²SCAN+rVV10 of a compound of Sb, Te, Hg or Tl can be too wide as well as too narrow.", "With spin–orbit coupling a gap in r²SCAN+rVV10 is usually too narrow, so it needn't be nearer the real one than the gap without."], "values": {"has_imaginary_modes": false, "highest_frequency_cm-1": 323, "optical_frequencies_at_gamma_cm-1": [52, 52, 150, 176, 178, 178, 299, 299, 315], "highest_longitudinal_frequency_at_gamma_cm-1": 322, "frequencies_at_zone_boundary_cm-1": {"R": [35, 38, 43, 47, 141, 145, 171, 179, 180, 296, 302, 312], "M": [40, 51, 51, 69, 150, 152, 172, 172, 184, 271, 309, 309], "Z": [41, 41, 56, 56, 87, 107, 176, 176, 191, 293, 293, 323], "X": [44, 58, 67, 74, 119, 121, 167, 176, 189, 291, 296, 297], "A": [58, 73, 73, 89, 136, 137, 163, 163, 191, 272, 294, 294]}, "dispersion_cm-1": {"(ζ, 0, 0)": {"ζ = 0": [0, 0, 0, 52, 53, 150, 176, 178, 183, 299, 310, 315], "ζ = 1/8*": [16, 23, 38, 54, 64, 146, 173, 178, 185, 299, 309, 309], "ζ = 1/4*": [30, 45, 57, 63, 86, 139, 167, 177, 188, 298, 299, 305], "ζ = 3/8*": [40, 58, 62, 72, 105, 131, 166, 176, 189, 294, 297, 298], "ζ = 1/2": [44, 58, 67, 74, 119, 121, 167, 176, 189, 291, 296, 297]}, "(ζ, ζ, 0)": {"ζ = 0": [0, 0, 0, 52, 53, 150, 176, 178, 183, 299, 310, 315], "ζ = 1/8*": [29, 30, 49, 65, 66, 143, 169, 180, 185, 296, 303, 311], "ζ = 1/4": [46, 47, 67, 82, 102, 136, 163, 181, 185, 281, 293, 311], "ζ = 3/8*": [46, 51, 60, 76, 135, 144, 168, 179, 182, 271, 302, 310], "ζ = 1/2": [40, 51, 51, 69, 150, 152, 172, 172, 184, 271, 309, 309]}, "(0, 0, ζ)": {"ζ = 0": [0, 0, 0, 52, 52, 150, 178, 178, 183, 299, 299, 322], "ζ = 1/8*": [14, 14, 26, 53, 53, 145, 178, 178, 185, 298, 298, 322], "ζ = 1/4*": [26, 26, 50, 55, 55, 134, 177, 177, 188, 296, 296, 322], "ζ = 3/8*": [37, 37, 56, 56, 73, 118, 176, 176, 190, 294, 294, 323], "ζ = 1/2": [41, 41, 56, 56, 87, 107, 176, 176, 191, 293, 293, 323]}}, "density_of_states": {"bin_width_cm-1": 20, "percent_of_modes": [0, 4, 17, 11, 4, 3, 10, 1, 16, 9, 0, 0, 0, 2, 13, 9, 0]}, "mean_frequency_cm-1": 158, "mean_frequency_by_element_cm-1": {"In": 118, "Al": 269, "Sb": 122}, "debye_temperature_of_the_mean_frequency_K": 302, "widest_gap_cm-1": 80, "branch_groups": [{"branches": 6, "range_cm-1": [0, 152], "kinetic_energy_percent": {"Sb": 69, "In": 25}}, {"branches": 3, "range_cm-1": [163, 191], "kinetic_energy_percent": {"Sb": 50, "In": 49}}, {"branches": 3, "range_cm-1": [271, 323], "kinetic_energy_percent": {"Al": 87, "Sb": 13}}], "zero_point_energy_meV_per_atom": 29.3, "vibrational_free_energy_meV_per_atom": {"50 K": 28, "100 K": 22, "200 K": -1, "298 K": -35, "600 K": -183, "1000 K": -438}, "vibrational_entropy_J_per_K_mol_atoms": {"50 K": 6.4, "100 K": 15.4, "200 K": 28.8, "298 K": 37.9, "600 K": 54.8, "1000 K": 67.4}, "isochoric_heat_capacity_J_per_K_mol_atoms": {"50 K": 9.4, "100 K": 16.4, "200 K": 21.9, "298 K": 23.4, "600 K": 24.5, "1000 K": 24.8}, "isochoric_specific_heat_at_298_K_J_per_g_K": 0.243, "mean_on_site_force_constant_N_per_m": {"In": 120, "Al": 124, "Sb": 139}, "rms_displacement_along_one_axis_at_298_K_Å": {"In": 0.118, "Al": 0.113, "Sb": 0.107}, "rms_displacement_along_one_axis_at_0_K_Å": {"In": 0.043, "Al": 0.055, "Sb": 0.04}, "rms_displacement_by_axis_at_298_K_Å": {"In": {"c": 0.117, "perpendicular to c": 0.119}, "Al": {"c": 0.113, "perpendicular to c": 0.112}, "Sb": {"c": 0.107, "perpendicular to c": 0.107}}}, "structure": {"cell": {"a": 4.476, "c": 6.34}, "sites": [["In", "1a", 0, 0, 0], ["Al", "1c", 0.5, 0.5, 0.5], ["Sb", "2g", 0, 0.5, 0.2669]], "relaxed_in": "r²SCAN+rVV10", "starting_structure": "a calculated one from the Materials Project"}, "ground_state": {"method": "r²SCAN+rVV10", "program": "dft", "energy_above_hull_meV_per_atom": 8, "magnetic_order": "none"}, "notes_on_the_results": {"notes": ["The zone's boundary is listed only where a wave doubles the cell. The softest mode there has 53% of its kinetic energy on In and 47% on Sb, and moves the atoms mostly perpendicular to c.", "The remaining notes are on the crystal's structure and ground state.", "The crystal lies 8 meV per atom above another structure of this formula, one from Alexandria in space group I-42d."]}, "run_times": {"this_property": ["r²SCAN+rVV10 single point, 7 runs (4 atoms, 256 k-points): 10 to 17 s each on 4 vCPUs, summing to 1.8 min.", "r²SCAN+rVV10 single point, 37 runs: from 6 s (8 atoms, 128 k-points) to 19 s (16 atoms, 64 k-points) on 16 vCPUs (AMD EPYC), summing to 8.1 min.", "r²SCAN DFPT permittivity and Born charges with their ground state (4 atoms, 245 k-points, further k-points of its own for the field's response): 38 s on 4 vCPUs (Intel Xeon).", "phonopy, phonon spectrum and thermal properties from given force constants (4 atoms): 1 s on 4 vCPUs (Intel Xeon).", "phonopy, phonon density of states from given force constants (4 atoms): 2 s on 4 vCPUs (AMD EPYC).", "phonopy, phonon dispersion from given force constants (4 atoms): 2 s on 4 vCPUs (AMD EPYC).", "Together these used 2.3 vCPU-hours."]}}